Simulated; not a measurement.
{"formula": "Mn3SiO4F2", "space_group": "Pnma", "property": "effective masses", "method": {"name": "r²SCAN+U without spin–orbit coupling or phonons, as the bare bands' conductivity masses, averaged over each edge's carriers at 300 K", "program": "The DFT code and BoltzTraP2 26.3.1"}, "notes": ["A carrier's mass is the harmonic mean over directions.", "The distance to the next band is the least at one k-point, among the states within 0.1 eV of the edge.", "The moments are held in their order, which a real crystal may have lost at 300 K. Another order, even of nearly the same energy, can halve or double a heavy mass.", "Values are capped at 50 mₑ. A heavier mass is only rough, and the interpolation's noise can make it far too light.", "These masses can depend strongly on the U, and with the same U two codes differed by a quarter in one of our tests. Real carriers in such a crystal may hop as small polarons, which are left out.", "The remaining notes are on the crystal's structure and ground state.", "In our tests on oxides of divalent Mn or Ni, the gap in r²SCAN with a U was mostly too narrow, by up to 1.8 eV.", "r²SCAN+U can choose the wrong magnetic order, or give one to a crystal that really has none."], "caution": "Some of these results are doubtful; see the notes after them.", "values": {"electron_mass_mₑ": 0.45, "electron_masses_by_direction_mₑ": {"along b": 0.45, "along c": 0.45, "along a": 0.46}, "electron_density_of_states_mass_mₑ": 0.45, "effective_density_of_conduction_states_at_300_K_per_cm3": 7.5e+18, "conduction_bottom_at": "Γ", "distance_to_the_next_conduction_band_of_its_spin_eV": 1.27, "hole_mass_mₑ": 4.3, "hole_masses_by_direction_mₑ": {"along b": 1.7, "along c": 9.2, "along a": "over 50"}, "hole_density_of_states_mass_mₑ": 5.5, "effective_density_of_valence_states_at_300_K_per_cm3": 3.2e+20, "valence_top_at": "Γ", "distance_to_the_next_valence_band_of_its_spin_eV": 0.05}, "structure": {"cell": {"a": 10.789, "b": 9.195, "c": 4.87}, "sites": [["Mn", "4c", 0.088, 0.25, 0.0062], ["Mn", "8d", 0.1375, 0.5695, 0.486], ["Si", "4c", 0.2787, 0.25, 0.4218], ["O", "4c", 0.2767, 0.25, 0.754], ["O", "4c", 0.4178, 0.25, 0.2849], ["O", "8d", 0.2091, 0.1096, 0.2794], ["F", "8d", 0.0323, 0.0831, 0.7326]], "relaxed_in": "r²SCAN+U (U = 1.7 eV on Mn)", "starting_structure": "a calculated one from the Materials Project"}, "ground_state": {"method": "r²SCAN+U", "program": "dft", "energy_above_hull_meV_per_atom": 0, "magnetic_order": "antiferromagnetic"}, "notes_on_the_results": {"notes": ["Holes, whose edge lies at Γ: 1.69 mₑ along b, 9.20 along c and 240 along a, with a harmonic mean of 4.26. Their density-of-states mass, with all bands and valleys, is 5.51 mₑ. At the edge's own wavevector, the next band of its spin lies 0.17 eV lower. Among the states within 0.1 eV of the edge, that vertical distance falls to about 0.05 eV."], "on_the_method": {"known_error": "We have no test on magnets or on bands as narrow as its holes', whose masses depend strongly on the functional and the U, and whose real carriers often hop as small polarons."}}, "run_times": {"this_property": ["r²SCAN+U single point with band energies, 7 runs (40 atoms, 84 k-points, spin-polarised): from 46 s (bands at 1 k-point) to 3.8 min (bands at 253 k-points) on 16 vCPUs, summing to 15 min.", "BoltzTraP2, band interpolation and Boltzmann transport (40 atoms, 14 bands, 526 irreducible k-points): 18 s on 4 vCPUs (AMD EPYC).", "Together these used 4.0 vCPU-hours."]}}